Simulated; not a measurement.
{"formula": "Ca2La2Mg3", "space_group": "Cmmm", "property": "orbital make-up of the electronic states", "method": {"name": "r²SCAN, with Löwdin's projections of the states", "program": "our DFT code", "known_error": "In our tests on 61 crystals, our DFT code and VASP agreed within 0.05 eV on a centre and 1 point on a share nine times in ten, but another choice of orbitals often changes a share by 10 to 60% of itself, and typically moves a centre by 0.1 eV, or by 0.3 for an early metal's d and 0.7 for a metal's p."}, "notes": ["Our DFT code projects the states on free atoms' orbitals, made orthogonal by Löwdin's method, and our own script averages over energy, so counts and shares are approximate.", "A shell's centre is the mean energy of the middle 80% of its filled states, over all its element's atoms, and its marks are the means around their 10% and 90% points. Its count includes its share of the bonds, so a formally empty shell has one too.", "Energies are from the Fermi level, and states are counted down to −12 eV, or −17 for La 5d. A shell may have gaps between its marks, so its centre is a mean and needn't be a level. Weight in a distant band can pull a mark far out, and the centre too.", "Densities of states are of both spins, and are converged to about 5%, except beside narrow peaks and in dips. Those at the Fermi level are averaged over about 0.1 eV, so beside a steep edge they take in its tail.", "The rest of the states lies in shells that aren't named, such as most elements' outer s, or in no orbital, as between the atoms. Most metals' empty p shells aren't projected on, so their neighbours' counts and shares take in part of that weight.", "The empty d shell of Ca is projected on for the shares, and not for the counts.", "The d shells of Ca and La are wide enough to take in part of the neighbours' states, so their weight in the filled states and at the Fermi level can be too high.", "The f shell of La is empty in the free atom, so its count is mixed in from other states, and its weight in the filled states and at the Fermi level depends much on the projection."], "caution": "The crystal's structure or ground state is in some doubt; see the notes after the results.", "structure": {"cell": {"a": 3.998, "b": 30.768, "c": 3.884}, "sites": [["Ca", "4i", 0, 0.1958, 0], ["La", "4i", 0, 0.0653, 0], ["Mg", "2c", 0.5, 0, 0.5], ["Mg", "4j", 0, 0.3694, 0.5]], "relaxed_in": "r²SCAN", "starting_structure": "a calculated one from the Alexandria database"}, "values": {"filled_shells": {"La 5d": {"electrons_per_atom": 2.9, "centre_eV": -1.15, "lower_mark_eV": -2.8, "upper_mark_eV": -0.3}, "La 4f": {"electrons_per_atom": 0.1, "centre_eV": -0.65, "lower_mark_eV": -1.7, "upper_mark_eV": -0.1}}, "states_at_the_fermi_level_per_eV_per_atom": 0.66, "mean_states_per_eV_per_atom_in_ranges_from_the_fermi_level": {"−1.5 to 0 eV": 0.81, "−0.3 to 0 eV": 0.67, "0 to 0.3 eV": 0.89, "0 to 1.5 eV": 1.06}, "shares_at_the_fermi_level_percent": {"La 5d": 40, "Ca 3d": 26, "La 4f": 5, "the rest": 29}, "states_at_the_fermi_level_per_eV_per_atom_of_its_element": {"Ca 3d": 0.6, "La 5d": 0.93, "La 4f": 0.11}}, "ground_state": {"method": "r²SCAN", "program": "our DFT code", "energy_above_hull_meV_per_atom": 53, "magnetic_order": "antiferromagnetic"}, "notes_on_the_results": {"notes": ["Within 1.5 eV of the Fermi level the density of states, per eV and atom and averaged over about 0.1 eV, is highest (2.05) at the upper end of that range. Within 1.5 eV of the Fermi level it is lowest (0.47) at the lower end of that range.", "The remaining notes are on the crystal's structure and ground state.", "Only some starts reach its moments, and DFT often gives such a metal moments that the real one lacks, so this one's may not be real."]}, "run_times": {"this_property": ["Our DFT code, r²SCAN single point with density of states, 2 runs (7 atoms, 9×9×9 k-mesh, 17×17×17 k-mesh for the density of states, spin-polarised): 7.8 to 8.7 min each on 16 vCPUs (AMD EPYC).", "Of these, the runs added for the analysis of the shells (methods run: r²SCAN) used 2.3 vCPU-hours.", "Of these, the runs added for the analysis of the Fermi level (methods run: r²SCAN) used 2.1 vCPU-hours.", "A calculation may also rest on runs that weren't added for it."]}}